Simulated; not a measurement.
{"formula": "CaPt2In", "space_group": "P6_3/mmc", "property": "relaxed structure and formation energy", "method": {"name": "r²SCAN", "program": "our DFT code", "known_error": "On alloys and other crystals with few anions or none in our tests, it missed measured formation enthalpies by 0.05 eV per atom and volumes by 1.5% on average. Its competing phases and elements may have used any of our builds. Put on one zero, their energies agreed within 0.13 meV per atom in nine of ten, but about one magnetic run in fifty ended in another state."}, "notes": ["A learned potential took the relaxation's first steps, and DFT finished it. No distortion of lower symmetry was looked for, except any that an order of spins or orbitals brings, so the crystal may be unstable against one.", "The values with spin–orbit coupling rest on a further run, with no atom moved. All the others leave it out. In our tests on six compounds, our DFT code and VASP differed by 0.01 eV per atom on average in the coupling's effect on the formation energy.", "The hull is built from a list of measured and predicted phases of these elements, in the same method. Most of those were relaxed by a learned potential and then loosely by DFT, which in a few left the potential's cell as it was.", "In our tests the cohesive energies of 22 transition metals missed by 0.4 eV per atom on average, and a compound carries its elements' errors in proportion.", "The states at the Fermi level are averaged over about 0.1 eV.", "The formation energy is relative to fcc Ca, fcc Pt and tetragonal In.", "Our list of phases has no other structure of this formula, so none was compared."], "values": {"formation_energy_eV_per_atom": -0.816, "energy_above_hull_meV_per_atom": 84, "cohesive_energy_eV_per_atom": 4.78, "band_gap_eV": 0.0, "states_at_fermi_level_per_eV_per_atom": 0.39, "unenhanced_sommerfeld_coefficient_mJ_per_K2_per_mol_of_atoms": 0.92, "density_g_per_cm3": 11.13, "volume_Å3_per_atom": 20.33, "magnetic_order": "none", "formation_energy_with_spin_orbit_eV_per_atom": -0.772, "band_gap_with_spin_orbit_eV": 0.0, "states_at_fermi_level_with_spin_orbit_per_eV_per_atom": 0.41, "dimensions_of_bonding": 3, "is_polar": false, "nearest_neighbours_Å": {"Pt–In": 2.75, "Ca–Pt": 3.02}, "neighbours": {"Ca": "8 Pt (6 at 3.02 and 2 at 3.04 Å) and 6 In at 3.47 Å", "Pt": "3 In at 2.75 Å, 4 Pt (1 at 2.94 and 3 at 3.07 Å) and 4 Ca (3 at 3.02 and 1 at 3.04 Å)", "In": "6 Pt at 2.75 Å and 6 Ca at 3.47 Å"}, "lowest_mixture_of_other_formulas": [{"formula": "CaPt2", "space_group": "Fd-3m", "share_of_atoms": 0.5, "formation_energy_eV_per_atom": -1.024, "structure_is_from": "the Materials Project"}, {"formula": "PtIn2", "space_group": "Fm-3m", "share_of_atoms": 0.25, "formation_energy_eV_per_atom": -0.608, "structure_is_from": "the Materials Project"}, {"formula": "CaPtIn", "space_group": "Pnma", "share_of_atoms": 0.25, "formation_energy_eV_per_atom": -0.944, "structure_is_from": "the Materials Project"}], "energy_above_that_mixture_meV_per_atom": 84}, "structure": {"cell": {"a": 4.562, "c": 9.024}, "sites": [["Ca", "2c", "1/3", "2/3", 0.25], ["Pt", "4f", "1/3", "2/3", 0.5873], ["In", "2a", 0, 0, 0]], "relaxed_in": "r²SCAN", "before_relaxation": {"source": "a calculated one from the Alexandria database", "space_group": "P6_3/mmc", "cell": {"a": 4.611, "c": 9.042}, "sites": [["Ca", "2c", "1/3", "2/3", 0.25], ["Pt", "4f", "1/3", "2/3", 0.5869], ["In", "2a", 0, 0, 0]]}}, "notes_on_the_results": {"notes": ["No lower state came from starting with parallel spins."]}, "run_times": {"relaxation_and_ground_state": ["The learned potential PET-MAD, first guess at the structure, which DFT may not use (8 atoms): 14 s on 4 vCPUs (AMD EPYC).", "Our DFT code, r²SCAN single point, 5 runs (8 atoms): from 8 s (256 k-points, light settings) to 11 s (726 k-points) on 4 vCPUs (AMD EPYC), summing to 46 s.", "Our DFT code, r²SCAN relaxation (8 atoms, 256 k-points, 5 steps): 13 s on 4 vCPUs (AMD EPYC).", "Our DFT code, r²SCAN relaxation (8 atoms, 726 k-points, 4 steps): 11 s on 16 vCPUs (AMD EPYC).", "Our DFT code, r²SCAN single point with band energies (8 atoms, 405 k-points, bands at 147 k-points): 9 s on 16 vCPUs (Intel Xeon).", "Our DFT code, r²SCAN single point with density of states (8 atoms, 196 k-points, 1,568-point k-mesh for the density of states): 21 s on 4 vCPUs (AMD EPYC).", "Our DFT code, r²SCAN+SOC single point with density of states (8 atoms, 196 k-points, 1,568-point k-mesh for the density of states): 17 s on 16 vCPUs (AMD EPYC).", "Together these used 16 vCPU-minutes."]}}